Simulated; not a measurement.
{"material": "amorphous SiO₂/largely crystalline HfO₂ with an oxide layer of 75% Mo and 25% In", "family": "dipole layers between amorphous silica and largely crystalline hafnia", "design": {"dopant": "Mo", "codopant": "In", "share": 25}, "added_cations_1e14_per_cm2": {"In": 1.81, "Mo": 5.44}, "method": "Learned potentials made this structure. NEP89 quenched the two films, and PET-MAD relaxed them, and then, with every mass set to 25 u, melted the middle of the stack at 5000 K, held it at 3200 K for 4.5 ps, cooled it to 1400 K in 9 ps and then to 100 K, and relaxed it. r²SCAN at 500 eV (PAW, Γ point, dipole correction) then relaxed it for up to 12 steps, towards 0.12 eV/Å. Atoms tagged 0 stayed where the potentials put them, and those tagged 2 moved as one body. The undoped stacks' and crystalline oxides' values were calculated beforehand in the DFT code, with the same PAW files. A threshold shift is the vacuum step of a blank, which is the same stack with a layer of HfO₂, less this stack's.", "check_against_measurements": "This method missed its check: for six elements, differences between mean shifts were 0.32 V off, where 0.25 was allowed and predicting no change gives 0.44. That supports a large change's direction, and not its size. The other quantities are unchecked. No measured shift was compared for In. No measured shift was compared for Mo.", "limits": "There is no silicon channel, gate metal or fixed charge, and the layer was put at the interface by hand. The potentials have no explicit long-range electrostatics. PET-MAD's energies favour large dipoles more than r²SCAN's do, so it probably exaggerates differences between layers. The slab's free faces can set its gap. The melt's height is fixed by an assumed volume for each oxide, which the added thickness mostly repeats.", "note": "This is one small glass. Its step scatters from glass to glass by 0.6 to 1.2 V, depending on the layer, so only the mean of many is a prediction. A state's shares are as the DFT code divides it among the atoms, and another division would give other shares.", "zero_of_the_shifts": "The blank only adds HfO₂ to HfO₂, which should shift nothing, yet its vacuum step lies 0.26 ± 0.05 V from that of the stack with no layer, for an unknown cause. So the zero of these shifts is unsure by about that much, and those from the blank were mostly more negative than the measured ones.", "threshold_shift_of_all_cells_V": {"mean": -0.289, "standard_error": 0.073, "cells": 125, "mean_from_the_stack_with_no_layer": -0.028}, "r2SCAN": {"vacuum_step_hafnia_less_silica_eV": -0.507, "slab_gap_eV": 2.504, "highest_filled_state_shares": {"O": 0.96, "Si": 0.0, "Hf": 0.04, "Mo": 0.0, "In": 0.0}, "lowest_empty_state_shares": {"O": 0.35, "Si": 0.0, "Hf": 0.02, "Mo": 0.62, "In": 0.0}, "threshold_shift_V": -0.916, "largest_force_left_eV_per_angstrom": 2.327, "dopants": {"In": {"effective_coordination_number": 3.79, "oxygen_bond_angstrom": 2.069, "share_of_its_oxygens_on_Si": 0.5, "share_of_its_oxygens_on_Hf": 0.38}, "Mo": {"effective_coordination_number": 3.74, "oxygen_bond_angstrom": 1.779, "share_of_its_oxygens_on_Si": 0.24, "share_of_its_oxygens_on_Hf": 0.36}}, "Si_O_Si_bridges": 43, "oxygens_on_one_Si": 10, "O_O_bonds": 0}, "structure_from_the_learned_potentials": {"cell_angstrom": [10.5, 10.5, 30.0], "elements": "O O Si O O O O O O Si Si O Si Si Si O O O Si O O O Si O O O Si Si O O Si O O O Si O Si O O Si O O O O O Si O Si O Si Si O O Si Si Si O O O O O Si O O O O Si Si O O O O Hf Hf O Hf O O Hf O Hf O O Hf Hf O Hf O Hf O O O O O O Hf O O O O O Hf O Hf O O Hf Hf O O Hf O O O O O O O O O Hf O O O O Hf O O Hf Hf Hf O O Hf O Hf Hf O O O O O Hf O O O O O O O O O Mo O Mo O O Mo Mo O O O O O In O In O Mo O O O Mo", "tags": "10000100011111010100010000011110100100011101110110011100100100010010101011121212111122212122221111112211112121212221212212112212111122222222112211111111111111111111111111111", "positions_angstrom": [[5.505, 4.337, 10.023], [2.27, 1.735, 8.217], [4.449, 5.534, 6.019], [8.019, 7.15, 5.026], [8.524, 3.012, 6.251], [0.337, 4.582, 10.384], [5.318, 6.712, 5.278], [0.569, 9.319, 8.466], [6.514, 10.289, 7.517], [2.819, 0.751, 9.391], [2.589, 7.539, 11.999], [5.698, 8.603, 9.413], [0.441, 1.082, 11.473], [10.44, 8.919, 12.872], [6.81, 8.898, 8.334], [6.305, 3.656, 14.964], [5.598, 1.404, 5.654], [8.314, 9.041, 9.024], [6.651, 0.181, 5.918], [6.735, 7.722, 7.224], [9.37, 0.597, 7.67], [4.276, 1.394, 12.689], [8.494, 4.187, 7.363], [1.124, 5.967, 8.142], [9.398, 8.479, 6.717], [2.342, 7.92, 6.995], [1.857, 1.486, 6.629], [9.63, 3.554, 10.034], [4.181, 1.255, 10.082], [1.459, 8.628, 12.41], [6.602, 3.766, 11.111], [7.057, 4.287, 8.064], [3.113, 6.982, 13.434], [2.818, 5.676, 5.925], [5.484, 4.293, 8.408], [1.126, 1.852, 12.729], [4.62, 2.615, 6.151], [8.17, 0.663, 5.482], [8.886, 5.684, 6.947], [5.437, 8.582, 11.02], [2.914, 2.207, 15.005], [6.51, 7.5, 11.562], [1.88, 10.378, 6.397], [3.898, 8.222, 11.309], [9.959, 2.087, 10.647], [0.747, 6.048, 9.762], [4.791, 5.529, 7.614], [3.98, 7.008, 14.841], [5.753, 10.102, 11.512], [1.972, 9.331, 7.63], [1.638, 6.504, 6.675], [8.171, 4.056, 10.662], [10.1, 10.317, 12.07], [6.387, 5.018, 14.034], [9.27, 1.555, 6.347], [6.573, 7.714, 5.604], [9.894, 6.923, 9.685], [0.367, 1.914, 6.07], [4.869, 4.063, 5.419], [6.379, 2.161, 11.229], [4.868, 2.918, 7.753], [9.285, 6.987, 6.065], [3.149, 9.836, 8.622], [6.267, 4.499, 12.493], [9.59, 3.572, 8.392], [6.321, 9.27, 5.132], [5.167, 1.095, 11.364], [9.541, 9.507, 7.973], [1.67, 0.606, 10.521], [3.066, 2.214, 5.832], [1.9, 6.611, 10.805], [0.346, 6.641, 5.674], [4.912, 4.341, 20.848], [8.459, 4.403, 20.831], [6.637, 3.296, 20.994], [3.181, 0.803, 23.436], [6.67, 0.62, 21.24], [8.431, 9.894, 22.958], [4.935, 9.847, 20.741], [6.68, 7.489, 24.971], [10.141, 1.81, 19.815], [8.5, 2.913, 19.414], [2.505, 5.161, 18.963], [6.631, 1.896, 19.439], [10.18, 6.05, 23.448], [3.177, 4.676, 24.921], [8.434, 3.386, 24.544], [5.118, 5.738, 19.417], [4.932, 8.637, 24.542], [6.621, 8.524, 21.074], [1.432, 7.166, 23.155], [4.929, 1.921, 23.151], [4.931, 7.168, 23.153], [3.179, 9.927, 24.904], [10.025, 0.572, 21.385], [8.384, 9.616, 20.936], [10.313, 5.811, 21.022], [0.962, 0.096, 19.337], [2.723, 1.25, 17.732], [3.066, 4.01, 12.981], [10.179, 7.488, 24.97], [3.181, 6.05, 23.448], [3.174, 3.273, 20.74], [1.468, 4.43, 20.815], [10.096, 8.539, 20.967], [10.213, 3.293, 21.243], [6.68, 6.053, 23.445], [3.013, 3.111, 18.543], [10.185, 2.236, 24.964], [5.0, 3.065, 19.006], [8.431, 8.64, 24.542], [7.229, 8.626, 14.345], [8.436, 4.645, 22.965], [1.435, 1.92, 23.146], [1.426, 9.892, 22.957], [3.182, 0.356, 21.28], [6.683, 9.932, 24.914], [5.167, 8.125, 18.816], [4.936, 9.893, 22.958], [10.186, 4.678, 24.922], [1.58, 9.421, 20.887], [3.181, 2.233, 24.971], [10.412, 8.781, 17.694], [0.294, 6.012, 17.742], [4.926, 4.642, 22.965], [4.93, 3.386, 24.546], [8.35, 5.826, 19.346], [6.681, 4.679, 24.916], [3.409, 6.971, 19.49], [6.706, 7.02, 19.715], [10.05, 7.142, 19.358], [3.183, 5.82, 21.308], [8.429, 7.169, 23.153], [10.183, 0.801, 23.438], [6.681, 2.239, 24.967], [1.431, 8.636, 24.542], [6.681, 0.803, 23.439], [3.183, 7.486, 24.974], [10.18, 9.93, 24.913], [8.432, 1.92, 23.151], [5.264, 0.787, 15.884], [1.499, 7.693, 19.625], [1.434, 3.385, 24.544], [1.431, 4.641, 22.962], [5.404, 0.26, 18.965], [7.821, 1.249, 14.789], [0.51, 5.335, 15.083], [1.133, 2.99, 19.247], [9.392, 7.711, 12.487], [10.076, 8.796, 14.456], [7.787, 5.854, 14.087], [2.958, 9.019, 17.81], [2.824, 2.378, 13.344], [8.587, 7.341, 16.278], [1.73, 10.259, 17.496], [3.458, 8.434, 20.894], [6.742, 5.807, 21.367], [8.952, 9.894, 17.722], [8.51, 7.577, 14.591], [2.103, 3.804, 16.779], [5.166, 5.922, 14.561], [9.88, 0.813, 17.282], [7.444, 9.733, 16.862], [8.322, 8.372, 19.124], [5.127, 9.476, 17.107], [2.935, 6.435, 16.035], [8.34, 7.324, 10.81], [8.438, 0.381, 19.305], [1.439, 5.422, 16.49], [4.557, 8.365, 15.435], [7.153, 2.111, 17.381], [1.455, 10.262, 15.834], [6.598, 1.946, 15.713]]}, "structure_after_r2SCAN": {"cell_angstrom": [10.5, 10.5, 30.0], "elements": "O O Si O O O O O O Si Si O Si Si Si O O O Si O O O Si O O O Si Si O O Si O O O Si O Si O O Si O O O O O Si O Si O Si Si O O Si Si Si O O O O O Si O O O O Si Si O O O O Hf Hf O Hf O O Hf O Hf O O Hf Hf O Hf O Hf O O O O O O Hf O O O O O Hf O Hf O O Hf Hf O O Hf O O O O O O O O O Hf O O O O Hf O O Hf Hf Hf O O Hf O Hf Hf O O O O O Hf O O O O O O O O O Mo O Mo O O Mo Mo O O O O O In O In O Mo O O O Mo", "tags": "10000100011111010100010000011110100100011101110110011100100100010010101011121212111122212122221111112211112121212221212212112212111122222222112211111111111111111111111111111", "positions_angstrom": [[5.516, 4.336, 10.008], [2.27, 1.735, 8.217], [4.449, 5.534, 6.019], [8.019, 7.15, 5.026], [8.524, 3.012, 6.251], [0.379, 4.634, 10.379], [5.318, 6.712, 5.278], [0.569, 9.319, 8.466], [6.514, 10.289, 7.517], [2.884, 0.769, 9.376], [2.605, 7.623, 11.917], [5.679, 8.579, 9.377], [0.575, 1.253, 11.511], [10.545, 9.103, 12.844], [6.81, 8.898, 8.334], [6.503, 4.058, 14.9], [5.598, 1.404, 5.654], [8.313, 9.049, 9.007], [6.651, 0.181, 5.918], [6.735, 7.722, 7.224], [9.37, 0.597, 7.67], [4.401, 1.425, 12.563], [8.494, 4.187, 7.363], [1.124, 5.967, 8.142], [9.398, 8.479, 6.717], [2.342, 7.92, 6.995], [1.857, 1.486, 6.629], [9.683, 3.605, 10.026], [4.311, 1.209, 9.969], [1.544, 8.742, 12.394], [6.659, 3.768, 11.04], [7.057, 4.287, 8.064], [3.138, 6.944, 13.287], [2.818, 5.676, 5.925], [5.484, 4.293, 8.408], [1.263, 2.077, 12.738], [4.62, 2.615, 6.151], [8.17, 0.663, 5.482], [8.886, 5.684, 6.947], [5.467, 8.576, 10.982], [3.45, 3.182, 14.54], [6.461, 7.415, 11.508], [1.88, 10.378, 6.397], [3.906, 8.332, 11.253], [10.049, 2.17, 10.656], [0.741, 6.096, 9.746], [4.791, 5.529, 7.614], [4.11, 7.279, 14.575], [5.876, 10.083, 11.441], [1.972, 9.331, 7.63], [1.638, 6.504, 6.675], [8.219, 4.134, 10.625], [10.232, 10.523, 12.129], [6.523, 5.288, 13.809], [9.27, 1.555, 6.347], [6.573, 7.714, 5.604], [9.854, 6.908, 9.69], [0.367, 1.914, 6.07], [4.869, 4.063, 5.419], [6.494, 2.156, 11.108], [4.868, 2.918, 7.753], [9.285, 6.987, 6.065], [3.149, 9.836, 8.622], [6.306, 4.511, 12.404], [9.59, 3.572, 8.392], [6.321, 9.27, 5.132], [5.295, 1.07, 11.252], [9.541, 9.507, 7.973], [1.798, 0.728, 10.571], [3.066, 2.214, 5.832], [1.883, 6.731, 10.737], [0.346, 6.641, 5.674], [5.17, 4.83, 20.246], [8.71, 4.836, 20.24], [6.888, 3.742, 20.367], [3.446, 1.247, 22.812], [6.978, 1.082, 20.617], [8.696, 10.339, 22.334], [5.202, 10.356, 20.171], [6.945, 7.934, 24.347], [10.436, 2.26, 19.224], [8.776, 3.345, 18.818], [2.826, 5.558, 18.208], [6.916, 2.331, 18.834], [10.446, 6.495, 22.824], [3.442, 5.121, 24.297], [8.699, 3.83, 23.92], [5.348, 6.202, 18.823], [5.197, 9.082, 23.918], [6.843, 8.994, 20.354], [1.697, 7.611, 22.531], [5.194, 2.366, 22.527], [5.196, 7.613, 22.529], [3.444, 10.371, 24.28], [10.235, 1.05, 20.774], [8.662, 10.074, 20.309], [10.545, 6.262, 20.513], [1.269, 0.465, 18.759], [3.044, 1.668, 17.044], [3.288, 4.032, 11.896], [10.444, 7.933, 24.346], [3.446, 6.494, 22.824], [3.471, 3.729, 20.057], [1.754, 4.915, 20.191], [10.386, 9.016, 20.383], [10.496, 3.76, 20.616], [6.945, 6.497, 22.821], [3.299, 3.542, 17.913], [10.45, 2.68, 24.34], [5.303, 3.475, 18.32], [8.696, 9.085, 23.919], [7.308, 8.704, 14.125], [8.701, 5.089, 22.341], [1.7, 2.365, 22.522], [1.691, 10.336, 22.333], [3.436, 0.774, 20.677], [6.948, 10.377, 24.29], [5.537, 8.355, 17.803], [5.201, 10.338, 22.334], [10.451, 5.123, 24.298], [1.906, 9.78, 20.254], [3.446, 2.677, 24.347], [10.688, 9.024, 17.106], [0.434, 6.199, 17.443], [5.191, 5.087, 22.341], [5.195, 3.83, 23.922], [8.6, 6.27, 18.8], [6.946, 5.124, 24.292], [3.695, 7.449, 18.57], [6.963, 7.469, 19.031], [10.298, 7.563, 18.86], [3.413, 6.24, 20.659], [8.694, 7.614, 22.53], [10.448, 1.246, 22.814], [6.946, 2.683, 24.343], [1.696, 9.08, 23.918], [6.946, 1.248, 22.815], [3.448, 7.931, 24.35], [10.445, 10.375, 24.289], [8.697, 2.365, 22.527], [5.553, 1.139, 15.302], [1.777, 8.01, 19.08], [1.699, 3.829, 23.92], [1.696, 5.085, 22.339], [5.7, 0.642, 18.359], [8.04, 1.789, 14.039], [0.699, 6.167, 14.722], [1.47, 3.384, 18.688], [9.484, 7.949, 12.382], [10.162, 8.921, 14.421], [7.952, 6.048, 13.659], [3.165, 9.438, 17.328], [3.062, 2.672, 12.947], [8.475, 7.311, 16.102], [2.01, 10.733, 16.858], [3.863, 8.864, 20.03], [6.975, 6.262, 20.741], [9.392, 10.29, 17.145], [8.614, 7.708, 14.452], [1.979, 4.101, 16.208], [5.36, 6.254, 14.328], [10.517, 1.123, 16.67], [7.983, 10.15, 16.179], [8.615, 8.835, 18.528], [5.332, 9.879, 16.441], [3.253, 6.787, 15.957], [8.337, 7.186, 10.911], [8.802, 0.816, 18.659], [1.598, 5.816, 16.154], [4.578, 8.773, 14.83], [7.625, 2.301, 16.818], [1.908, 10.554, 15.171], [6.922, 2.282, 15.21]]}, "run_times": ["melt and quench of 2 cells with the learned potential PET-MAD, 64 runs (173 atoms): 3,303 to 6,552 s each on 4 vCPUs (AMD EPYC).", "r²SCAN relaxation, 128 runs (173 atoms): 122 to 1,024 s each on 16 vCPUs (AMD EPYC, Intel Xeon).", "HSE06 single point, 3 runs (173 atoms): 577 to 1,211 s each on 16 vCPUs (AMD EPYC, Intel Xeon)."]}